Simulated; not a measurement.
{"formula": "Zn5Bi", "space_group": "P6/mmm", "property": "relaxed structure and formation energy", "method": {"name": "r²SCAN", "program": "our DFT code", "known_error": "On alloys and other crystals with few anions or none in our tests, it missed measured formation enthalpies by 0.05 eV per atom and volumes by 1.5% on average. Its competing phases and elements may have used any of our builds. Put on one zero, their energies agreed within 0.13 meV per atom in nine of ten, but about one magnetic run in fifty ended in another state."}, "notes": ["A learned potential took the relaxation's first steps, and DFT finished it. No distortion of lower symmetry was looked for, except any that an order of spins or orbitals brings, so the crystal may be unstable against one.", "The values with spin–orbit coupling rest on a further run, with no atom moved. All the others leave it out. In our tests on six compounds, our DFT code and VASP differed by 0.01 eV per atom on average in the coupling's effect on the formation energy.", "The hull is built from a list of measured and predicted phases of these elements, in the same method. Most of those were relaxed by a learned potential and then loosely by DFT, which in a few left the potential's cell as it was.", "Without spin–orbit coupling, which lowers free atoms of Tl, Pb, Bi and Po, the cohesive energy is too high.", "The states at the Fermi level are averaged over about 0.1 eV.", "A label such as Zn1 counts that element's sites, in the structure's order.", "The formation energy is relative to hcp Zn and rhombohedral Bi.", "Our list of phases has no other structure of this formula, so none was compared."], "structure": {"cell": {"a": 5.407, "c": 4.207}, "sites": [["Zn", "2c", "1/3", "2/3", 0], ["Zn", "3g", 0.5, 0, 0.5], ["Bi", "1a", 0, 0, 0]], "relaxed_in": "r²SCAN", "before_relaxation": {"source": "a calculated one from the Alexandria database", "space_group": "P6/mmm", "cell": {"a": 5.483, "c": 4.307}, "sites": [["Zn", "2c", "1/3", "2/3", 0], ["Zn", "3g", 0.5, 0, 0.5], ["Bi", "1a", 0, 0, 0]]}}, "values": {"formation_energy_eV_per_atom": 0.155, "energy_above_hull_meV_per_atom": 155, "cohesive_energy_eV_per_atom": 1.45, "band_gap_eV": 0.0, "states_at_fermi_level_per_eV_per_atom": 0.32, "unenhanced_sommerfeld_coefficient_mJ_per_K2_per_mol_of_atoms": 0.75, "density_g_per_cm3": 8.35, "volume_Å3_per_atom": 17.75, "magnetic_order": "none", "formation_energy_with_spin_orbit_eV_per_atom": 0.166, "band_gap_with_spin_orbit_eV": 0.0, "states_at_fermi_level_with_spin_orbit_per_eV_per_atom": 0.34, "dimensions_of_bonding": 3, "is_polar": false, "nearest_neighbours_Å": {"Zn–Zn": 2.62, "Zn–Bi": 3.12}, "neighbours": {"Zn1": "9 Zn (6 at 2.62 and 3 at 3.12 Å) and 3 Bi at 3.12 Å", "Zn2": "8 Zn (4 at 2.62 and 4 at 2.70 Å) and 4 Bi at 3.43 Å [distorted icosahedron]", "Bi": "18 Zn (6 at 3.12 and 12 at 3.43 Å)"}, "lowest_mixture_of_other_formulas": [{"formula": "Zn", "share_of_atoms": 0.833}, {"formula": "Bi", "share_of_atoms": 0.167}], "energy_above_that_mixture_meV_per_atom": 155}, "notes_on_the_results": {"notes": ["No lower state came from starting with parallel or opposed spins."]}, "run_times": {"relaxation_and_ground_state": ["The learned potential PET-MAD, first guess at the structure, which DFT may not use (6 atoms): 11 s on 4 vCPUs (Intel Xeon).", "Our DFT code, r²SCAN single point, 10 runs: from 6 s (6 atoms, 480 k-points, light settings) to 13 s (6 atoms, 972 k-points) on 4 vCPUs (Intel Xeon), summing to 96 s.", "Our DFT code, r²SCAN single point, 2 runs (12 atoms, spin-polarised, light settings): 9 s (240 k-points) and 14 s (216 k-points) on 16 vCPUs (Intel Xeon).", "Our DFT code, r²SCAN relaxation (6 atoms, 441 k-points, 5 steps): 11 s on 4 vCPUs (Intel Xeon).", "Our DFT code, r²SCAN relaxation (6 atoms, 972 k-points, 4 steps): 8 s on 16 vCPUs (Intel Xeon).", "Our DFT code, r²SCAN single point with band energies (6 atoms, 640 k-points, bands at 171 k-points): 20 s on 4 vCPUs (Intel Xeon).", "Our DFT code, r²SCAN single point with density of states (6 atoms, 189 k-points, 1,512-point k-mesh for the density of states): 12 s on 4 vCPUs (Intel Xeon).", "Our DFT code, r²SCAN+SOC single point with density of states (6 atoms, 189 k-points, 1,512-point k-mesh for the density of states): 18 s on 16 vCPUs (Intel Xeon).", "Together these used 23 vCPU-minutes."]}}